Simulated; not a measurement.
{"series": "GaN with 4 X on cation sites, in a cell of 48 formula units, as a film at +2% strain", "what_changes": "the element X", "about": "These values are gathered from the members' own records, and the series may have further members that aren't given here. A pair of members is compared in the methods that have both. The methods disagree on it if two put it in opposite orders, each by more than any stated margin, and it's otherwise too close to tell if one is within that margin. Signs are counted likewise. A percentage is null where the mean size is within the margin. Agreement between methods doesn't show that they're right.", "quantities": [{"quantity": "the wurtzite phase's gap, in eV", "methods_and_checks": ["DFT, from structures that the learned potential PET-MAD proposed. Each semilocal functional has its own relaxations, and any other method is a single point on those of r²SCAN+rVV10. A film is a bulk cell, strained from its own composition's stress-free wurtzite phase. The gap counts a defect's level. The nearest checks against measurements follow. The HSE06 gap, against AlScN, AlBN, AlYN and ZnMgO films: 12% off on 13 values (mark 10%); the changes are 39% off; 7 of 8 go the right way. This missed our marks."], "members": [{"member": "Sc", "r²SCAN+rVV10": 2.26, "r²SCAN": 2.26, "PBEsol": 1.81, "LDA": 2.04, "HSE06": 3.12}, {"member": "B", "r²SCAN+rVV10": 2.36, "r²SCAN": 2.35, "PBEsol": 1.9, "LDA": 2.14, "HSE06": 3.25}, {"member": "Y", "r²SCAN+rVV10": 2.06, "r²SCAN": 2.05, "PBEsol": 1.62, "LDA": 1.84, "HSE06": 2.91}, {"member": "Gd", "r²SCAN+rVV10": 2.03, "r²SCAN": 2.03, "PBEsol": 1.59, "LDA": 1.81, "HSE06": 2.88}, {"member": "La", "r²SCAN+rVV10": 1.79, "r²SCAN": 1.79, "PBEsol": 1.36, "LDA": 1.54, "HSE06": 2.69}, {"member": "Lu", "r²SCAN+rVV10": 2.1, "r²SCAN": 2.1, "PBEsol": 1.66, "LDA": 1.89, "HSE06": 2.96}, {"member": "In", "r²SCAN+rVV10": 1.84, "r²SCAN": 1.83, "PBEsol": 1.4, "LDA": 1.63, "HSE06": 2.7}], "agreement": {"margin": 0.03, "all methods": {"on_each_member's_sign": {"agree": 7, "disagree": 0}, "on_each_pair's_order": {"agree": 19, "disagree": 0, "too_close_to_tell": 2}}, "r²SCAN against r²SCAN+rVV10": {"on_each_member's_sign": {"agree": 7, "disagree": 0}, "on_each_pair's_order": {"agree": 20, "disagree": 0, "too_close_to_tell": 1}, "mean_difference": -0.00429, "mean_absolute_difference_as_percent_of_the_mean_size": 0.2, "mean_absolute_difference_in_changes_between_members_as_percent_of_their_mean_size": 2.3}, "PBEsol against r²SCAN+rVV10": {"on_each_member's_sign": {"agree": 7, "disagree": 0}, "on_each_pair's_order": {"agree": 20, "disagree": 0, "too_close_to_tell": 1}, "mean_difference": -0.443, "mean_absolute_difference_as_percent_of_the_mean_size": 21.5, "mean_absolute_difference_in_changes_between_members_as_percent_of_their_mean_size": 4.2}, "LDA against r²SCAN+rVV10": {"on_each_member's_sign": {"agree": 7, "disagree": 0}, "on_each_pair's_order": {"agree": 20, "disagree": 0, "too_close_to_tell": 1}, "mean_difference": -0.221, "mean_absolute_difference_as_percent_of_the_mean_size": 10.7, "mean_absolute_difference_in_changes_between_members_as_percent_of_their_mean_size": 5.3}, "HSE06 against r²SCAN+rVV10": {"on_each_member's_sign": {"agree": 7, "disagree": 0}, "on_each_pair's_order": {"agree": 19, "disagree": 0, "too_close_to_tell": 2}, "mean_difference": 0.867, "mean_absolute_difference_as_percent_of_the_mean_size": 42.0, "mean_absolute_difference_in_changes_between_members_as_percent_of_their_mean_size": 8.8}}}, {"quantity": "the barrier to uniform reversal by the layered hexagonal structure, in meV per formula unit", "methods_and_checks": ["DFT, from structures that the learned potential PET-MAD proposed. Each semilocal functional has its own relaxations, and any other method is a single point on those of r²SCAN+rVV10. A film is a bulk cell, strained from its own composition's stress-free wurtzite phase. A barrier is its top over the starting state, so it leaves out the larger climb from any lower structure on the way. Barriers have no measured values. The nearest checks against measurements follow, for r²SCAN+rVV10. The steepest slope of a uniform reversal's energy against its polarisation, in stress-free cells, against alloy films' coercive fields: 4.0 times as large on 9 values (mark 50%). This missed our marks. In clamped AlScN it's 6 times. Films switch by nuclei and moving walls. That slope's relative changes, against those of coercive fields: the changes are 39% off; 12 of 14 go the right way. This met our marks."], "members": [{"member": "Sc", "r²SCAN+rVV10": 414.0, "r²SCAN": 415.7, "PBEsol": 392.5, "LDA": 408.8, "HSE06": 421.5}, {"member": "B", "r²SCAN+rVV10": 416.2, "r²SCAN": 409.8, "PBEsol": 403.1, "LDA": 425.5, "HSE06": 414.9}, {"member": "Y", "r²SCAN+rVV10": 416.5, "r²SCAN": 416.7, "PBEsol": 393.3, "LDA": 411.0, "HSE06": 421.5}, {"member": "Gd", "r²SCAN+rVV10": 423.2, "r²SCAN": 423.2, "PBEsol": 399.3, "LDA": 417.5, "HSE06": 429.4}, {"member": "La", "r²SCAN+rVV10": 431.5, "r²SCAN": 427.8, "PBEsol": 405.9, "LDA": 426.2, "HSE06": 433.7}, {"member": "Lu", "r²SCAN+rVV10": 418.3, "r²SCAN": 419.6, "PBEsol": 396.9, "LDA": 414.3, "HSE06": 427.8}, {"member": "In", "r²SCAN+rVV10": 470.7, "r²SCAN": 469.8, "PBEsol": 450.5, "LDA": 471.0, "HSE06": 476.3}], "agreement": {"margin": 2.0, "all methods": {"on_each_member's_sign": {"agree": 7, "disagree": 0}, "on_each_pair's_order": {"agree": 13, "disagree": 4, "too_close_to_tell": 4}}, "r²SCAN against r²SCAN+rVV10": {"on_each_member's_sign": {"agree": 7, "disagree": 0}, "on_each_pair's_order": {"agree": 17, "disagree": 1, "too_close_to_tell": 3}, "mean_difference": -1.11, "mean_absolute_difference_as_percent_of_the_mean_size": 0.5, "mean_absolute_difference_in_changes_between_members_as_percent_of_their_mean_size": 17.1}, "PBEsol against r²SCAN+rVV10": {"on_each_member's_sign": {"agree": 7, "disagree": 0}, "on_each_pair's_order": {"agree": 16, "disagree": 2, "too_close_to_tell": 3}, "mean_difference": -21.3, "mean_absolute_difference_as_percent_of_the_mean_size": 5.0, "mean_absolute_difference_in_changes_between_members_as_percent_of_their_mean_size": 22.5}, "LDA against r²SCAN+rVV10": {"on_each_member's_sign": {"agree": 7, "disagree": 0}, "on_each_pair's_order": {"agree": 16, "disagree": 2, "too_close_to_tell": 3}, "mean_difference": -2.3, "mean_absolute_difference_as_percent_of_the_mean_size": 1.2, "mean_absolute_difference_in_changes_between_members_as_percent_of_their_mean_size": 27.9}, "HSE06 against r²SCAN+rVV10": {"on_each_member's_sign": {"agree": 7, "disagree": 0}, "on_each_pair's_order": {"agree": 16, "disagree": 1, "too_close_to_tell": 4}, "mean_difference": 4.96, "mean_absolute_difference_as_percent_of_the_mean_size": 1.2, "mean_absolute_difference_in_changes_between_members_as_percent_of_their_mean_size": 21.3}}}, {"quantity": "the barrier on the lowest free path found, in meV per formula unit", "methods_and_checks": ["DFT, from structures that the learned potential PET-MAD proposed. Each semilocal functional has its own relaxations, and any other method is a single point on those of r²SCAN+rVV10. A film is a bulk cell, strained from its own composition's stress-free wurtzite phase. A barrier is its top over the starting state, so it leaves out the larger climb from any lower structure on the way. On a free path the rows of atoms needn't reverse in step, so its barrier depends on the cell's size. The main method is r²SCAN+rVV10. The other methods have only the saddle that is highest in the main one. Barriers have no measured values. The nearest checks against measurements follow, for r²SCAN+rVV10. The steepest slope of a uniform reversal's energy against its polarisation, in stress-free cells, against alloy films' coercive fields: 4.0 times as large on 9 values (mark 50%). This missed our marks. In clamped AlScN it's 6 times. Films switch by nuclei and moving walls. That slope's relative changes, against those of coercive fields: the changes are 39% off; 12 of 14 go the right way. This met our marks."], "members": [{"member": "Sc", "r²SCAN+rVV10": 101.1, "r²SCAN": 96.4, "PBEsol": 94.8, "LDA": 100.8, "HSE06": 95.1}, {"member": "B", "r²SCAN+rVV10": 106.3, "r²SCAN": 100.8, "PBEsol": 99.9, "LDA": 107.1, "HSE06": 98.5}, {"member": "Y", "r²SCAN+rVV10": 91.5, "r²SCAN": 86.9, "PBEsol": 86.2, "LDA": 91.8, "HSE06": 85.5}, {"member": "Gd", "r²SCAN+rVV10": 91.0, "r²SCAN": 86.3, "PBEsol": 85.6, "LDA": 91.3, "HSE06": 84.7}, {"member": "La", "r²SCAN+rVV10": 81.8, "r²SCAN": 77.1, "PBEsol": 76.8, "LDA": 81.8, "HSE06": 75.9}, {"member": "Lu", "r²SCAN+rVV10": 98.0, "r²SCAN": 93.1, "PBEsol": 92.0, "LDA": 98.1, "HSE06": 91.1}, {"member": "In", "r²SCAN+rVV10": 106.7, "r²SCAN": 101.3, "PBEsol": 100.1, "LDA": 107.0, "HSE06": 99.8}], "agreement": {"margin": 2.0, "all methods": {"on_each_member's_sign": {"agree": 7, "disagree": 0}, "on_each_pair's_order": {"agree": 19, "disagree": 0, "too_close_to_tell": 2}}, "r²SCAN against r²SCAN+rVV10": {"on_each_member's_sign": {"agree": 7, "disagree": 0}, "on_each_pair's_order": {"agree": 19, "disagree": 0, "too_close_to_tell": 2}, "mean_difference": -4.93, "mean_absolute_difference_as_percent_of_the_mean_size": 5.1, "mean_absolute_difference_in_changes_between_members_as_percent_of_their_mean_size": 3.7}, "PBEsol against r²SCAN+rVV10": {"on_each_member's_sign": {"agree": 7, "disagree": 0}, "on_each_pair's_order": {"agree": 19, "disagree": 0, "too_close_to_tell": 2}, "mean_difference": -5.86, "mean_absolute_difference_as_percent_of_the_mean_size": 6.1, "mean_absolute_difference_in_changes_between_members_as_percent_of_their_mean_size": 6.9}, "LDA against r²SCAN+rVV10": {"on_each_member's_sign": {"agree": 7, "disagree": 0}, "on_each_pair's_order": {"agree": 19, "disagree": 0, "too_close_to_tell": 2}, "mean_difference": 0.214, "mean_absolute_difference_as_percent_of_the_mean_size": 0.3, "mean_absolute_difference_in_changes_between_members_as_percent_of_their_mean_size": 3.6}, "HSE06 against r²SCAN+rVV10": {"on_each_member's_sign": {"agree": 7, "disagree": 0}, "on_each_pair's_order": {"agree": 19, "disagree": 0, "too_close_to_tell": 2}, "mean_difference": -6.54, "mean_absolute_difference_as_percent_of_the_mean_size": 6.8, "mean_absolute_difference_in_changes_between_members_as_percent_of_their_mean_size": 7.3}}}, {"quantity": "the polarisation that reverses by the layered hexagonal structure, in μC/cm²", "methods_and_checks": ["DFT, from structures that the learned potential PET-MAD proposed. Each semilocal functional has its own relaxations, and any other method is a single point on those of r²SCAN+rVV10. A film is a bulk cell, strained from its own composition's stress-free wurtzite phase. The nearest checks against measurements follow, for r²SCAN+rVV10. The polarisation, against the remanent one of AlScN, AlBN, AlYN, AlGdN, GaScN and ZnMgO films: 7% off on 15 values (mark 10%); the changes are 37% off; 6 of 6 go the right way. This met our marks."], "members": [{"member": "Sc", "r²SCAN+rVV10": 122.4, "r²SCAN": 122.1, "PBEsol": 122.2, "LDA": 124.5}, {"member": "B", "r²SCAN+rVV10": 131.1, "r²SCAN": 130.6, "PBEsol": 130.7, "LDA": 133.3}, {"member": "Y", "r²SCAN+rVV10": 119.0, "r²SCAN": 118.7, "PBEsol": 118.8, "LDA": 121.0}, {"member": "Gd", "r²SCAN+rVV10": 119.2, "r²SCAN": 118.9, "PBEsol": 118.9, "LDA": 121.1}, {"member": "La", "r²SCAN+rVV10": 118.7, "r²SCAN": 118.4, "PBEsol": 118.2, "LDA": 120.5}, {"member": "Lu", "r²SCAN+rVV10": 120.6, "r²SCAN": 120.3, "PBEsol": 120.5, "LDA": 122.8}, {"member": "In", "r²SCAN+rVV10": 123.9, "r²SCAN": 123.5, "PBEsol": 123.7, "LDA": 126.1}], "agreement": {"margin": 0.3, "all methods": {"on_each_member's_sign": {"agree": 7, "disagree": 0}, "on_each_pair's_order": {"agree": 19, "disagree": 0, "too_close_to_tell": 2}}, "r²SCAN against r²SCAN+rVV10": {"on_each_member's_sign": {"agree": 7, "disagree": 0}, "on_each_pair's_order": {"agree": 19, "disagree": 0, "too_close_to_tell": 2}, "mean_difference": -0.343, "mean_absolute_difference_as_percent_of_the_mean_size": 0.3, "mean_absolute_difference_in_changes_between_members_as_percent_of_their_mean_size": 1.6}, "PBEsol against r²SCAN+rVV10": {"on_each_member's_sign": {"agree": 7, "disagree": 0}, "on_each_pair's_order": {"agree": 19, "disagree": 0, "too_close_to_tell": 2}, "mean_difference": -0.271, "mean_absolute_difference_as_percent_of_the_mean_size": 0.2, "mean_absolute_difference_in_changes_between_members_as_percent_of_their_mean_size": 3.4}, "LDA against r²SCAN+rVV10": {"on_each_member's_sign": {"agree": 7, "disagree": 0}, "on_each_pair's_order": {"agree": 19, "disagree": 0, "too_close_to_tell": 2}, "mean_difference": 2.06, "mean_absolute_difference_as_percent_of_the_mean_size": 1.7, "mean_absolute_difference_in_changes_between_members_as_percent_of_their_mean_size": 4.0}}}]}